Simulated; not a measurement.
{"formula": "Cs2MoC2O4S5", "space_group": "Pna2_1", "property": "band gap", "method": {"name": "HSE06, without phonons or spin–orbit coupling, but for the values that name the coupling", "program": "dft", "known_error": "In our tests on 25 oxides of early transition metals to which it gave 2 to 4 eV, HSE06 missed the measured gap, mostly an edge of absorption, by 0.4 eV on average, and was usually too wide."}, "notes": ["HSE06's band edges were sought on its k-mesh, at points where the ground state's bands lie at or near their edges, and where its own levels pointed to a narrower gap. So a place that symmetry doesn't fix is usually taken from those bands, and is only rough.", "Coordinates of k are in the reciprocal axes of the conventional cell."], "values": {"band_gap_eV": 2.45, "gap_type": "direct", "valence_top_at": "near k = (0, 0.25, 0)", "conduction_bottom_at": "near k = (0, 0.25, 0)", "least_direct_gap_eV": 2.45, "band_gap_with_spin_orbit_eV": 2.44}, "structure": {"cell": {"a": 11.925, "b": 11.595, "c": 9.294}, "sites": [["Cs", "4a", 0.0339, 0.208, 0], ["Cs", "4a", 0.1752, 0.4807, 0.3583], ["Mo", "4a", 0.1648, 0.1004, 0.4741], ["C", "4a", 0.1213, 0.5912, 0.745], ["C", "4a", 0.2119, 0.6789, 0.6956], ["O", "4a", 0.038, 0.5758, 0.6698], ["O", "4a", 0.156, 0.9941, 0.5979], ["O", "4a", 0.2096, 0.7091, 0.5683], ["O", "4a", 0.2187, 0.2133, 0.2906], ["S", "4a", 0.0167, 0.9025, 0.8675], ["S", "4a", 0.1002, 0.2637, 0.6062], ["S", "4a", 0.0961, 0.9888, 0.2693], ["S", "4a", 0.1459, 0.5203, 0.9045], ["S", "4a", 0.2287, 0.7396, 0.1146]], "relaxed_in": "r²SCAN", "starting_structure": "a calculated one from the Open Quantum Materials Database"}, "ground_state": {"method": "r²SCAN", "program": "dft", "energy_above_hull_meV_per_atom": 110, "band_gap_eV": 1.58, "magnetic_order": "none"}, "notes_on_the_results": {"notes": ["The valence bands are as high at a point near k = (0.5, 0.5, 0.17), to within 0.01 eV.", "The conduction bands are as low at Γ, to within 0.01 eV.", "The gap with spin–orbit coupling is HSE06's, less the 0.01 eV that the coupling takes from the gap in r²SCAN on this structure."]}, "run_times": {"this_property": ["HSE06 single point with band energies (56 atoms, 4 k-points, bands at 9 k-points): 90 s on 32 vCPUs (AMD EPYC).", "r²SCAN+SOC single point with band energies (56 atoms, 8 k-points, with a search for the band edges over many further k-points): 11 min on 16 vCPUs (AMD EPYC).", "Together these used 3.7 vCPU-hours.", "Of these, the runs added for a study of the band edges with spin–orbit coupling (methods run: r²SCAN+SOC) used 2.9 vCPU-hours.", "A calculation may also rest on runs that weren't added for it."]}}